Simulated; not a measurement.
{"property": "core-level binding energies and their shifts (XPS)", "surface": "bare W(110)", "species": "What this step leaves on the surface.", "step": "Dissociative adsorption, on bare W(110): CoCp(CO)₂ dissociates at its bond to CO", "equation": "CoCp(CO)₂ → Co(C₅H₅)(CO)* + CO*", "notation": "A star marks what is bound to the surface. Cp is cyclopentadienyl and CO is carbonyl.", "molecules": ["CoCp(CO)₂, dicarbonyl(cyclopentadienyl)cobalt"], "structure_from": "r²SCAN+rVV10 in our DFT code relaxed it, after a search with a learned potential. In that functional the step's energy is -5.42 eV, where a negative one is downhill. That doesn't show that the step occurs, and the product may have lower forms.", "series": ["Core levels after a step on several surfaces: CoCp(CO)₂ dissociates at its bond to CO, changing the surface", "Core levels after a step on bare W(110): CoCp(CO)₂ loses one CO after another, the first as it arrives from the gas, changing the number of ligands already lost"], "slab": "The slab was cut from the bulk crystal, with 4 atomic layers. The lowest 2 are held at the bulk's places. Here its cell has 64 W, Co, 7 C, 5 H and 2 O in all, on 1.13 nm², which makes 0.88 of the added species per nm².", "definition": "A binding energy is the energy that takes one electron out of that atom's core shell, with the other electrons relaxed and the nuclei held, as in the main line of an X-ray photoelectron spectrum (XPS). It counts from the Fermi level. For a shift from a gas, the clean face's work function is added. A shift is this line less the other, so that a positive one is a higher binding energy. Its initial-state part is the change in the depth of the shell's Kohn–Sham level without a hole, and its final-state part is the rest, which is negative where the hole is better screened. Satellites, multiplets and vibrations are left out.", "method": "Plane-wave PAW DFT in VASP 6.6.1, in r²SCAN, RPBE and PBEsol, all on that one structure, with a cutoff of 450 eV, real-space projectors, Gaussian smearing of 0.15 eV, a Γ-centred 3×3 mesh, and the Coulomb kernel cut off across the vacuum. The PAW files are W_sv_GW, Co, C, H and O. Each energy is the difference of two self-consistent total energies, with and without the hole (ΔSCF). The hole is spherical and has no spin, and the rest of the core is frozen. The runs have no spin. The electron goes to the Fermi level. Our own classical correction, for a charge and its mirror image with the calculated dipole, takes out the repulsion of the hole's periodic images. Charges are Bader's, from critic2, and count the hole's own. They're only a rough guide to a shift, since a hole makes its atom's basin swell, and the border between two atoms of one element moves easily. So a species' gain of Bader electrons overstates what the hole draws from the slab, most of all where its atom is bonded to the surface. A bond here is a distance within about 0.4 Å of the sum of two covalent radii.", "scale": "The calculation gives only differences, so each functional is made to match one measured line of each element, which no shift depends on: Co 2p3/2 at 778.06 eV from the Fermi level in CoTe₂ (as given by Shelke et al., 2025); O 1s at 539.9 eV in H2O gas (as given by Ozaki et al., 2016); C 1s at 290.84 eV in CH4 gas (as given by Wang and Chong, 2025); W 4f7/2 at 31.4 eV from the Fermi level in tungsten (as given by the X-Ray Data Booklet).", "known_errors": "Our lab check was on faces of metals, clean and with atoms or small molecules. r²SCAN missed 19 measured shifts of the substrate's own top atoms by 0.07 eV on average, or 20% of their mean size (RPBE by 0.06 eV and PBEsol by 0.06 eV), and by 0.1 at most, and had the right sign in 15 of the 15 of 0.2 eV or more. It missed 34 binding energies by 0.20 eV on average, or 0.05% (RPBE by 0.26 eV and PBEsol by 0.27 eV), and by 0.7 at most. In a change of those from one species or surface to another it missed by 0.29 eV, or 23% of the changes' mean size. That met our own marks. It had no case like this one, with such a species on this sort of substrate, so these values' errors may be larger. A transition metal's own line in a compound is less sure: r²SCAN missed 6 measured shifts of Ti, Cr, Fe and Co between gases by 0.45 eV on average, or 18% (HSE06 by 0.30 eV). The scale of Co is set in a metallic crystal, and carries over to other materials less well. On such scales r²SCAN's binding energies of gases were off from measurements by -0.1 to +0.1 eV for Sn, -1.2 to -0.3 eV for Ti, -1.1 to -0.3 eV for Cr, +0.3 to +0.4 eV for Fe and +0.2 to +0.9 eV for Co (at most 0.3%), and no other element was tested. A distance between such a line and another element's has that error too, and shifts between like compounds should be surer. On the molecules by which we chose the PAW files, r²SCAN's shifts differed on average from those of all-electron PySCF, whose whole core relaxes, by 0.04 eV for Co (5%; 2 molecules; 0.17 eV in the final-state part alone), 0.03 eV for O (2%; 8 molecules; 0.05 eV in the final-state part alone), 0.05 eV for C (1%; 10 molecules; 0.03 eV in the final-state part alone) and 0.07 eV for W (1%; 4 molecules; 0.03 eV in the final-state part alone). In tests on Al, Cu or Ru, a line moved by 0.02 eV on average and 0.07 at most with the holes twice as far apart, at the same coverage (6 holes, in PBEsol); by 0.01 eV on average and 0.02 at most with a finer k-mesh (6 holes, in PBEsol); by 0.04 eV on average and 0.14 at most with a cutoff of 600 eV and exact projectors (6 holes, in r²SCAN). At the top of a tall species the holes' distance moved one by 0.11 eV. No thicker slab of a metal was tested. No shift of a surface species from a free molecule was checked against measurements, and such a one also has the error of the face's vacuum level. The lines are for this coverage, and include the field of the species in the other cells. In three PBEsol tests outside metals, a quarter of the coverage moved a line by 0.14 to 0.37 eV, or 14 to 27% of the species' change to the vacuum level. A line also depends on its structure: bonds 0.02 Å shorter moved one molecule's Hf 4f by 0.22 eV.", "not_calculated": "The lines of 1 further sort of atom in or beside the species.", "substrate": {"about": "Its own lines are of a hole in a supercell of 64 atoms of the bulk crystal, at the slab's calculated lattice. The scales' crystals have lattices of their own, so even a pure metal's line can differ a little from the one that sets its scale.", "binding_energy_eV": {"W 4f7/2": {"r²SCAN": 31.39, "RPBE": 31.39, "PBEsol": 31.39}}, "clean_face's_work_function_eV": {"r²SCAN": 4.92, "RPBE": 4.68, "PBEsol": 4.92}, "work_function_with_the_species_in_r²SCAN_eV": 4.39}, "lines": [{"line": "Co 2p3/2", "atom": "Co1", "which_is": "Co in C6H5CoO, bonded to 6 C, and to 3 W of the surface", "atoms_like_it_with_itself": 1, "bond_lengths_ang": {"C": [1.92, 2.05, 2.07, 2.08, 2.08, 2.1], "surface W": [2.45, 2.57, 3.01]}, "height_over_the_clean_face's_outermost_heavy_atom_ang": 1.9, "binding_energy_eV": {"r²SCAN": 778.99, "RPBE": 779.02, "PBEsol": 779.04}, "shifts": [{"from": "free CoCp(CO)2's Co bonded to 7 C", "eV": {"r²SCAN": -2.57, "RPBE": -2.63, "PBEsol": -2.48}, "initial-state_part_in_r²SCAN_eV": 0.66, "final-state_part_in_r²SCAN_eV": -3.23}], "in_r²SCAN": {"bader_charge_without_and_with_the_hole_e": [0.16, 0.12], "species'_gain_of_bader_electrons_with_the_hole": 0.96, "correction_for_the_hole's_images_already_included_eV": 0.0}}, {"line": "O 1s", "atom": "O2", "which_is": "O in C6H5CoO, bonded to C, and to W of the surface", "atoms_like_it_with_itself": 1, "bond_lengths_ang": {"C": [1.32], "surface W": [2.07]}, "height_over_the_clean_face's_outermost_heavy_atom_ang": 2.1, "binding_energy_eV": {"r²SCAN": 530.66, "RPBE": 530.72, "PBEsol": 530.88}, "shifts": [{"from": "free CoCp(CO)2's O bonded to C", "eV": {"r²SCAN": -3.45, "RPBE": -3.46, "PBEsol": -3.29}, "initial-state_part_in_r²SCAN_eV": -0.13, "final-state_part_in_r²SCAN_eV": -3.32}], "in_r²SCAN": {"bader_charge_without_and_with_the_hole_e": [-1.12, -0.74], "species'_gain_of_bader_electrons_with_the_hole": 0.86, "correction_for_the_hole's_images_already_included_eV": 0.0}}, {"line": "C 1s", "atom": "C3", "which_is": "C in CO, bonded to O, and to 4 W of the surface", "atoms_like_it_with_itself": 1, "bond_lengths_ang": {"O": [1.26], "surface W": [1.99, 2.21, 2.67, 2.69]}, "height_over_the_clean_face's_outermost_heavy_atom_ang": 1.5, "binding_energy_eV": {"r²SCAN": 284.76, "RPBE": 284.77, "PBEsol": 284.98}, "shifts": [{"from": "free CoCp(CO)2's C bonded to O and Co", "eV": {"r²SCAN": -3.15, "RPBE": -3.09, "PBEsol": -2.97}, "initial-state_part_in_r²SCAN_eV": 0.31, "final-state_part_in_r²SCAN_eV": -3.46}], "in_r²SCAN": {"bader_charge_without_and_with_the_hole_e": [0.07, -0.54], "species'_gain_of_bader_electrons_with_the_hole": 1.08, "correction_for_the_hole's_images_already_included_eV": 0.0}}, {"line": "C 1s", "atom": "C4", "which_is": "C in C6H5CoO, bonded to O and Co, and to 3 W of the surface", "atoms_like_it_with_itself": 1, "bond_lengths_ang": {"O": [1.32], "Co": [1.92], "surface W": [2.09, 2.24, 2.27]}, "height_over_the_clean_face's_outermost_heavy_atom_ang": 1.5, "binding_energy_eV": {"r²SCAN": 284.45, "RPBE": 284.52, "PBEsol": 284.73}, "shifts": [{"from": "free CoCp(CO)2's C bonded to O and Co", "eV": {"r²SCAN": -3.46, "RPBE": -3.34, "PBEsol": -3.22}, "initial-state_part_in_r²SCAN_eV": 0.11, "final-state_part_in_r²SCAN_eV": -3.57}], "in_r²SCAN": {"bader_charge_without_and_with_the_hole_e": [-0.1, -0.67], "species'_gain_of_bader_electrons_with_the_hole": 1.07, "correction_for_the_hole's_images_already_included_eV": 0.0}}, {"line": "C 1s", "atom": "C5", "which_is": "C in C6H5CoO, bonded to H, 2 C and Co", "atoms_like_it_with_itself": 5, "bond_lengths_ang": {"H": [1.08], "C": [1.42, 1.42], "Co": [2.1]}, "height_over_the_clean_face's_outermost_heavy_atom_ang": 3.7, "binding_energy_eV": {"r²SCAN": 284.47, "RPBE": 284.47, "PBEsol": 284.53}, "shifts": [{"from": "free CoCp(CO)2's C bonded to H, 2 C and Co", "eV": {"r²SCAN": -1.52, "RPBE": -1.65, "PBEsol": -1.56}, "initial-state_part_in_r²SCAN_eV": 0.74, "final-state_part_in_r²SCAN_eV": -2.26}], "in_r²SCAN": {"bader_charge_without_and_with_the_hole_e": [-0.16, -1.25], "species'_gain_of_bader_electrons_with_the_hole": 0.78, "range_of_the_like_atoms'_initial-state_shifts_from_this_one_eV": [-0.02, 0.23], "correction_for_the_hole's_images_already_included_eV": -0.03}}, {"line": "O 1s", "atom": "O6", "which_is": "O in CO, bonded to C, and to W of the surface", "atoms_like_it_with_itself": 1, "bond_lengths_ang": {"C": [1.26], "surface W": [2.23]}, "height_over_the_clean_face's_outermost_heavy_atom_ang": 2.2, "binding_energy_eV": {"r²SCAN": 530.98, "RPBE": 531.01, "PBEsol": 531.15}, "shifts": [{"from": "free CoCp(CO)2's O bonded to C", "eV": {"r²SCAN": -3.13, "RPBE": -3.17, "PBEsol": -3.01}, "initial-state_part_in_r²SCAN_eV": 0.11, "final-state_part_in_r²SCAN_eV": -3.24}], "in_r²SCAN": {"bader_charge_without_and_with_the_hole_e": [-1.17, -0.77], "species'_gain_of_bader_electrons_with_the_hole": 0.91, "correction_for_the_hole's_images_already_included_eV": 0.0}}, {"line": "W 4f7/2", "atom": "W7", "which_is": "surface W bonded to 10 W, and to C and Co of the species", "atoms_like_it_with_itself": 1, "bond_lengths_ang": {"W": "2.65 to 3.24", "species C": [2.24], "species Co": [2.45]}, "height_over_the_clean_face's_outermost_heavy_atom_ang": 0.0, "binding_energy_eV": {"r²SCAN": 31.11, "RPBE": 31.12, "PBEsol": 31.13}, "shifts": [{"from": "the substrate's own line", "eV": {"r²SCAN": -0.28, "RPBE": -0.27, "PBEsol": -0.27}, "initial-state_part_in_r²SCAN_eV": -0.2, "final-state_part_in_r²SCAN_eV": -0.08}], "in_r²SCAN": {"bader_charge_without_and_with_the_hole_e": [0.25, -0.35], "correction_for_the_hole's_images_already_included_eV": 0.0}}, {"line": "W 4f7/2", "atom": "W8", "which_is": "surface W bonded to 10 W, and to 2 C of the species", "atoms_like_it_with_itself": 1, "bond_lengths_ang": {"W": "2.71 to 3.17", "species C": [2.09, 2.69]}, "height_over_the_clean_face's_outermost_heavy_atom_ang": 0.1, "binding_energy_eV": {"r²SCAN": 31.26, "RPBE": 31.27, "PBEsol": 31.27}, "shifts": [{"from": "the substrate's own line", "eV": {"r²SCAN": -0.13, "RPBE": -0.12, "PBEsol": -0.13}, "initial-state_part_in_r²SCAN_eV": -0.04, "final-state_part_in_r²SCAN_eV": -0.09}], "in_r²SCAN": {"bader_charge_without_and_with_the_hole_e": [0.46, -0.13], "correction_for_the_hole's_images_already_included_eV": 0.0}}, {"line": "W 4f7/2", "atom": "W9", "which_is": "surface W bonded to 10 W, and to C and O of the species", "atoms_like_it_with_itself": 2, "bond_lengths_ang": {"W": "2.69 to 3.17", "species C": [2.21], "species O": [2.23]}, "height_over_the_clean_face's_outermost_heavy_atom_ang": 0.1, "binding_energy_eV": {"r²SCAN": 31.38, "RPBE": 31.38, "PBEsol": 31.38}, "shifts": [{"from": "the substrate's own line", "eV": {"r²SCAN": -0.01, "RPBE": -0.02, "PBEsol": -0.02}, "initial-state_part_in_r²SCAN_eV": 0.14, "final-state_part_in_r²SCAN_eV": -0.15}], "in_r²SCAN": {"bader_charge_without_and_with_the_hole_e": [0.37, -0.18], "range_of_the_like_atoms'_initial-state_shifts_from_this_one_eV": [0.0, 0.24], "correction_for_the_hole's_images_already_included_eV": 0.0}}, {"line": "W 4f7/2", "atom": "W10", "which_is": "surface W bonded to 10 W, and to C of the species", "atoms_like_it_with_itself": 2, "bond_lengths_ang": {"W": "2.71 to 3.18", "species C": [1.99]}, "height_over_the_clean_face's_outermost_heavy_atom_ang": 0.1, "binding_energy_eV": {"r²SCAN": 31.19, "RPBE": 31.2, "PBEsol": 31.19}, "shifts": [{"from": "the substrate's own line", "eV": {"r²SCAN": -0.2, "RPBE": -0.19, "PBEsol": -0.2}, "initial-state_part_in_r²SCAN_eV": -0.16, "final-state_part_in_r²SCAN_eV": -0.04}], "in_r²SCAN": {"bader_charge_without_and_with_the_hole_e": [0.29, -0.29], "range_of_the_like_atoms'_initial-state_shifts_from_this_one_eV": [0.0, 0.17], "correction_for_the_hole's_images_already_included_eV": 0.0}}], "agreement_of_the_functionals": {"shifts_whose_sign_they_agree_on": 9, "shifts_whose_sign_they_disagree_on": 0, "other_shifts_within_0.1_eV_of_zero_in_one_or_more": 1, "their_mean_span": "0.11 eV, or 6% of the shifts' mean size"}, "clean_face's_top_atoms'_binding_energies_in_r²SCAN_eV": ["W bonded to 10 W, 0.0 Å deep: 31.16", "W bonded to 14 W, 2.2 Å deep: 31.40"], "structure": {"about": "In Å, with z along the outward normal. The atoms with lines are numbered, and the rest of the species and the slab's nearest atoms follow.", "cell_ang": [[10.951, 0.0, 0.0], [-3.65, 10.325, 0.0], [0.0, 0.0, 21.0]], "atoms": ["Co1 0.00 0.00 0.00", "O2 -2.86 -0.78 0.20", "C3 -3.40 2.74 -0.44", "C4 -1.86 -0.20 -0.44", "C5 0.22 1.11 1.77", "O6 -4.07 1.95 0.27", "W7 -0.65 -1.34 -1.95", "W8 -1.58 1.34 -1.83", "W9 -4.40 1.35 -1.85", "W10 -2.53 3.87 -1.83", "C -0.46 -0.11 2.03", "C 0.39 -1.19 1.64", "C 1.59 -0.63 1.13", "C 1.49 0.80 1.21", "H -0.18 2.10 1.92", "H -1.47 -0.21 2.39", "H 0.15 -2.24 1.70", "H 2.48 -1.19 0.82", "H 2.26 1.51 0.95", "W -3.41 -1.22 -1.75", "W 1.14 1.36 -1.86", "W 0.22 -3.84 -1.93", "W -1.63 -2.54 -4.10", "W -5.28 3.96 -1.90", "W 0.22 0.06 -4.07", "W 2.04 -1.24 -1.84", "W -7.08 1.35 -1.93", "W -3.42 2.62 -4.08", "W -5.25 0.02 -4.08", "W -2.53 0.05 -4.05", "W -0.68 2.65 -4.08", "W 0.23 3.92 -1.93", "W -1.59 5.23 -4.11", "W 1.13 -2.53 -4.08", "W -6.15 2.62 -4.07", "W -2.52 -3.82 -1.95", "W -6.19 -1.24 -1.93", "W -4.33 5.20 -4.07", "W -0.73 6.50 -1.93"]}, "run_times": ["the ground state of a slab in VASP, in PBEsol and then RPBE and then r²SCAN (79 atoms): 3,925 s on 16 vCPUs (AMD EPYC).", "a core hole of a slab in VASP, in PBEsol and then RPBE and then r²SCAN, 10 runs (79 atoms): 4,378 to 9,352 s each on 16 vCPUs (AMD EPYC, Intel Xeon)."]}